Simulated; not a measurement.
{"formula": "Sr2CoTeO6", "space_group": "P2_1/c", "property": "band gap and magnetic moments under pressure", "method": {"name": "r²SCAN+U (U = 2.3 eV on Co), from cells of slightly less and more volume with the shape and atoms relaxed, at 0 K", "program": "dft", "known_error": "In our tests of r²SCAN on nine mostly stiff crystals without moments, the gap's dE/d ln V was on average 1.0 eV from the measured one and its dE/dP 7 meV per GPa, though a soft crystal's error per GPa can be many times that, and those tests say nothing of a magnet's slopes."}, "notes": ["The slopes leave out spin–orbit coupling, which can change them.", "The remaining notes are on the crystal's structure and ground state.", "In our tests on oxides, the gap in r²SCAN with a U missed measured ones by 0.5 eV on average, and was about as often too wide as too narrow.", "r²SCAN+U can choose the wrong magnetic order, or give one to a crystal that really has none."], "values": {"gap_slope_with_pressure_meV_per_GPa": 18.3, "gap_slope_with_log_volume_eV": -2.55, "least_direct_gap_slope_with_log_volume_eV": -2.55, "log_moment_slope_with_log_volume": 0.04, "hydrostatic_bulk_modulus_GPa": 139}, "structure": {"cell": {"a": 5.654, "b": 5.622, "c": 9.744, "beta": 125.37}, "sites": [["Sr", "4e", 0.2533, 0.0151, 0.7503], ["Co", "2a", 0, 0, 0], ["Te", "2d", 0.5, 0, 0.5], ["O", "4e", 0.2047, 0.0064, 0.261], ["O", "4e", 0.269, 0.7174, 0.0293], ["O", "4e", 0.3143, 0.2374, 0.0295]], "relaxed_in": "r²SCAN+U (U = 2.3 eV on Co)", "starting_structure": "a calculated one from the Materials Project"}, "ground_state": {"method": "r²SCAN+U", "program": "dft", "energy_above_hull_meV_per_atom": 0, "band_gap_eV": 2.49, "band_gap_with_spin_orbit_eV": 2.49, "magnetic_order": "antiferromagnetic"}, "notes_on_the_results": {"notes": ["With 2% less and more volume (steps of 0.02 in ln V), and the shape and atoms relaxed, in the same magnetic order, the pressure changes by +2.92 and −2.65 GPa, which is a bulk modulus of 139 GPa. Each 1% of volume changes a by 0.28%, b by 0.36% and c by 0.33%, and the angles too.", "The r²SCAN+U gap changes by +53 meV when squeezed and by −49 meV when stretched, so dE/d ln V is −2.55 eV and dE/dP is 18.3 meV per GPa.", "The gap stays direct, so the least direct gap has nearly the same slope.", "The integral of the spin density's size, which is 0.30 μB per atom, changes by −0.09% when squeezed and by +0.08% when stretched, so d ln m/d ln V is 0.04."]}, "run_times": {"this_property": ["r²SCAN+U relaxation in a fixed cell, 11 runs (40 atoms, 96 k-points, spin-polarised): from 2.7 min (2 steps) to 5.9 min (4 steps) on 16 vCPUs (AMD EPYC), summing to 49 min.", "r²SCAN+U single point with band energies, 3 runs (40 atoms, 96 k-points, bands at 55 k-points, spin-polarised): 92 s to 1.9 min each on 16 vCPUs (AMD EPYC), summing to 5.0 min.", "Together these used 14 vCPU-hours."]}}